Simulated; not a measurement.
{"formula": "BaMg4Ga2", "space_group": "Cmmm", "property": "Bader charges", "method": {"name": "r²SCAN, with Bader's analysis of the density", "program": "our DFT code", "known_error": "In our tests on over 100 crystals, our DFT code's and VASP's mean charges of an element differed by 0.01 e in the median, and by about 0.3 e at most, in perchlorates, where our DFT code's match a calculation with all the electrons."}, "notes": ["Sites are numbered by element in the order of the structure's list, and are given only where an element's atoms differ by 0.05 e or more.", "A Bader charge is not an oxidation state: in a salt it's usually smaller, and in an alloy it also counts how the atoms share the space.", "Our own script averages the atoms' charges, and gives any maximum of the density on a bond between two like atoms of a non-metal or metalloid to those atoms.", "Electrons between the atoms, as in an electride, count as an atom's unless the density has a maximum there."], "structure": {"cell": {"a": 4.699, "b": 15.766, "c": 4.713}, "sites": [["Ba", "2a", 0, 0, 0], ["Mg", "4i", 0, 0.3183, 0], ["Mg", "4j", 0, 0.1821, 0.5], ["Ga", "4j", 0, 0.416, 0.5]], "relaxed_in": "r²SCAN", "starting_structure": "a calculated one from the Alexandria database"}, "values": {"mean_charges_e": {"Ba": 1.16, "Mg": 0.81, "Ga": -2.19}, "charges_of_unlike_sites_e": {"Mg1": 0.63, "Mg2": 0.99}, "mean_basin_volumes_Å3": {"Ba": 28.8, "Mg": 15.3, "Ga": 42.2}}, "ground_state": {"method": "r²SCAN", "program": "our DFT code", "energy_above_hull_meV_per_atom": 21, "magnetic_order": "none"}, "run_times": {"this_property": ["Our DFT code, r²SCAN single point with Bader charges (7 atoms, 576 k-points): 26 s on 4 vCPUs (AMD EPYC)."]}}